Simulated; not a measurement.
{"formula": "CaPbSn2Cl8", "space_group": "P-1", "property": "orbital make-up of the electronic states", "method": {"name": "r²SCAN+rVV10, with Löwdin's projections of the states", "program": "our DFT code", "known_error": "In our tests on 61 crystals, our DFT code and VASP agreed within 0.05 eV on a centre and 1 point on a share nine times in ten, but another choice of orbitals often changes a share by 10 to 60% of itself, and typically moves a centre by 0.1 eV, or by 0.3 for an early metal's d and 0.7 for a metal's p."}, "notes": ["Our DFT code projects the states on free atoms' orbitals, made orthogonal by Löwdin's method, and our own script averages over energy, so counts and shares are approximate.", "A shell's centre is the mean energy of the middle 80% of its filled states, over all its element's atoms, and its marks are the means around their 10% and 90% points. Its count includes its share of the bonds, so a formally empty shell has one too.", "Energies are from the valence-band top, and states are counted down to −17 eV. A shell may have gaps between its marks, so its centre is a mean and needn't be a level. Weight in a distant band can pull a mark far out, and the centre too.", "The shares of the highest filled and the lowest empty state are means over any states that are degenerate with them. Those within 0.3 eV can differ, since a flatter band nearby can outweigh that state.", "The rest of the states lies in shells that aren't named, such as most elements' outer s, or in no orbital, as between the atoms. Most metals' empty p shells aren't projected on, so their neighbours' counts and shares take in part of that weight.", "The empty d shell of Ca is projected on for the shares, and not for the counts.", "The d shell of Ca is wide enough to take in part of the neighbours' states, so its weight in the filled states can be too high.", "These states are calculated without spin–orbit coupling, which would split Pb 6p and Sn 5p.", "The remaining notes are on the crystal's structure and ground state.", "Without spin–orbit coupling, the gap in r²SCAN+rVV10 of a halide of Tl or Pb is typically about 10% too narrow.", "With spin–orbit coupling a gap in r²SCAN+rVV10 is usually too narrow, so it needn't be nearer the real one than the gap without."], "values": {"filled_shells": {"Pb 6s": {"electrons_per_atom": 2.0, "centre_eV": -6.5, "lower_mark_eV": -8.0, "upper_mark_eV": -1.1}, "Pb 6p": {"electrons_per_atom": 1.2, "centre_eV": null, "lower_mark_eV": null, "upper_mark_eV": -2.2}, "Sn 5s": {"electrons_per_atom": 1.9, "centre_eV": -4.25, "lower_mark_eV": -7.7, "upper_mark_eV": -0.2}, "Sn 5p": {"electrons_per_atom": 1.3, "centre_eV": null, "lower_mark_eV": null, "upper_mark_eV": -1.5}, "Cl 3p": {"electrons_per_atom": 5.5, "centre_eV": -2.39, "lower_mark_eV": -4.0, "upper_mark_eV": -1.2}}, "shares_within_0.3_eV_of_the_valence_band_top_percent": {"Cl 3p": 59, "Sn 5s": 31, "Sn 5p": 6, "Pb 6s": 1, "Ca 3d": 1, "Pb 6p": 1, "the rest": 2}, "shares_within_0.3_eV_of_the_conduction_band_bottom_percent": {"Pb 6p": 38, "Sn 5p": 38, "Cl 3p": 8, "Ca 3d": 2, "Sn 5s": 1, "the rest": 13}, "shares_of_the_highest_filled_state_percent": {"Cl 3p": 62, "Sn 5s": 33, "Sn 5p": 4, "the rest": 1}, "shares_of_the_lowest_empty_state_percent": {"Sn 5p": 55, "Pb 6p": 23, "Cl 3p": 6, "Sn 5s": 1, "Ca 3d": 1, "the rest": 14}}, "structure": {"cell": {"a": 5.962, "b": 6.676, "c": 8.828, "alpha": 89.32, "beta": 90.2, "gamma": 89.88}, "sites": [["Ca", "1a", 0, 0, 0], ["Pb", "1b", 0, 0, 0.5], ["Sn", "2i", 0.5282, 0.4966, 0.7549], ["Cl", "2i", 0.2076, 0.8092, 0.7636], ["Cl", "2i", 0.2721, 0.8878, 0.2402], ["Cl", "2i", 0.2559, 0.3353, 0.9548], ["Cl", "2i", 0.2605, 0.3534, 0.5464]], "relaxed_in": "r²SCAN+rVV10", "starting_structure": "a calculated one from the Alexandria database"}, "ground_state": {"method": "r²SCAN+rVV10", "program": "our DFT code", "energy_above_hull_meV_per_atom": 51, "magnetic_order": "none"}, "notes_on_the_results": {"notes": ["Part of Pb 6p lies far down, among the s bands, which pull its lower mark down to −14.7 eV, and can pull its centre too, which comes out at −4.88 eV, so neither is given as a value.", "Part of Sn 5p lies far down, among the s bands, which pull its lower mark down to −14.7 eV, and can pull its centre too, which comes out at −4.85 eV, so neither is given as a value."]}, "run_times": {"this_property": ["Our DFT code, r²SCAN+rVV10 single point with density of states, 2 runs (12 atoms, 60 k-points, 630-point k-mesh for the density of states): 27 to 68 s each on 16 vCPUs.", "Of these, the runs added for the analysis of the shells (methods run: r²SCAN+rVV10) used 7.2 vCPU-minutes.", "Of these, the runs added for the analysis of the band edges (methods run: r²SCAN+rVV10) used 18 vCPU-minutes.", "A calculation may also rest on runs that weren't added for it."]}}